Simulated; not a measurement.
{"formula": "LiGaH4", "space_group": "Cmcm", "property": "effective masses", "method": {"name": "r²SCAN without spin–orbit coupling or phonons, as the bare bands' conductivity masses, averaged over each edge's carriers at 300 K", "program": "The DFT code and BoltzTraP2 26.3.1", "known_error": "In our tests against HSE06 with spin–orbit coupling, r²SCAN's mean masses were 8% off for the electrons of 12 semiconductors and 13% off for the holes of nine, which were mostly too light."}, "notes": ["A carrier's mass is the harmonic mean over directions.", "The distance to the next band is the least at one k-point, among the states within 0.1 eV of the edge.", "Coordinates of k are in the reciprocal axes of the conventional cell.", "The remaining notes are on the crystal's structure and ground state.", "The gap in r²SCAN is typically 20 to 30% too narrow, by our tests."], "structure": {"cell": {"a": 6.435, "b": 6.862, "c": 6.113}, "sites": [["Li", "4c", 0, 0.0775, 0.25], ["Ga", "4c", 0, 0.6744, 0.25], ["H", "8f", 0, 0.1787, 0.5477], ["H", "8g", 0.1999, 0.544, 0.25]], "relaxed_in": "r²SCAN", "starting_structure": "a calculated one from the Materials Project"}, "values": {"electron_mass_mₑ": 0.6, "electron_masses_by_direction_mₑ": {"along c": 0.45, "along b": 0.52, "along a": 1.2}, "electron_density_of_states_mass_mₑ": 1.0, "effective_density_of_conduction_states_at_300_K_per_cm3": 2.6e+19, "conduction_bottom_at": "zone-boundary point k = (0, 1, 0)", "distance_to_the_next_conduction_band_eV": 0.0, "hole_mass_mₑ": 1.2, "hole_masses_by_direction_mₑ": {"along a": 0.81, "along c": 1.3, "along b": 1.7}, "hole_density_of_states_mass_mₑ": 3.3, "effective_density_of_valence_states_at_300_K_per_cm3": 1.5e+20, "valence_top_at": "Γ", "distance_to_the_next_valence_band_eV": 0.12}, "ground_state": {"method": "r²SCAN", "program": "dft", "energy_above_hull_meV_per_atom": 15, "magnetic_order": "none"}, "run_times": {"this_property": ["r²SCAN single point with band energies (12 atoms, 72 k-points, bands at 80 k-points): 9 s on 4 vCPUs (Intel Xeon).", "r²SCAN single point with band energies, 5 runs (12 atoms, 72 k-points): from 5 s (bands at 259 k-points) to 8 s (bands at 283 k-points) on 16 vCPUs (Intel Xeon), summing to 30 s.", "BoltzTraP2, band interpolation and Boltzmann transport (12 atoms, 5 bands, 761 irreducible k-points): 46 s on 4 vCPUs (Intel Xeon).", "Together these used 12 vCPU-minutes."]}}